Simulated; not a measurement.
{"formula": "BaSrNi4V4O16", "space_group": "I-4c2", "property": "magnetic ground state among collinear orders", "method": {"name": "r²SCAN+U (U = 2.4 eV on Ni and 1 eV on V)", "program": "dft", "known_error": "On oxides and halides with a U in our tests, it told rightly whether a magnet has a net moment or is an antiferromagnet in 158 of 184, missed measured ordered moments by 0.3 μB on average, and gave an order to 10 of 11 that really have none. Its competing phases and elements may have used any of our builds. Put on one zero, their energies agreed within 0.13 meV per atom in nine of ten, but about one magnetic run in fifty ended in another state."}, "notes": ["The moments are spins alone, and a site's is that within a sphere whose radius is about 0.4 of its atom's shortest bond.", "A label such as Ni1 counts that element's sites, in the structure's order.", "In our tests on oxides of divalent Mn or Ni, the gap in r²SCAN with a U was mostly too narrow, by up to 1.8 eV."], "caution": "Some of these results are doubtful; see the notes after them.", "structure": {"cell": {"a": 12.274, "c": 8.327}, "sites": [["Ba", "4b", 0, 0, 0], ["Sr", "4c", 0, 0.5, 0.25], ["Ni", "8e", 0.169, 0.169, 0.25], ["Ni", "8h", 0.168, 0.668, 0], ["V", "16i", 0.0798, 0.2524, 0.8744], ["O", "16i", 0.0023, 0.342, 0.472], ["O", "16i", 0.0029, 0.1645, 0.2748], ["O", "16i", 0.1592, 0.327, 0.7415], ["O", "16i", 0.1591, 0.1766, 0.0068]], "relaxed_in": "r²SCAN+U (U = 2.4 eV on Ni and 1 eV on V)", "starting_structure": "a calculated one from the Materials Project"}, "values": {"magnetic_order": "antiferromagnetic", "kind_of_order_is_decided_in_this_method": true, "net_moment_μB_per_formula_unit": 0.0, "site_moments_μB": {"Ni1": [1.68, -1.68], "Ni2": [1.68, -1.68]}, "list_of_orders": [{"order": "the ground state's order (spins opposed in all of the Ni1–Ni2 pairs at 2.89 Å, none of the Ni1–Ni1 pairs at 5.02 Å and none of the Ni1–Ni2 pairs at 5.04 Å)", "energy_meV_per_magnetic_atom": -14.2}, {"order": "spins opposed in all of the Ni1–Ni2 pairs at 2.89 Å, none of the Ni1–Ni1 pairs at 5.02 Å and half of the Ni1–Ni2 pairs at 5.04 Å", "energy_meV_per_magnetic_atom": -14.2}, {"order": "spins opposed in all of the Ni1–Ni2 pairs at 2.89 Å, none of the Ni1–Ni1 pairs at 5.02 Å and all of the Ni1–Ni2 pairs at 5.04 Å", "energy_meV_per_magnetic_atom": -13.8}, {"order": "parallel spins", "energy_meV_per_magnetic_atom": 0}]}, "ground_state": {"method": "r²SCAN+U", "program": "dft", "energy_above_hull_meV_per_atom": 0}, "notes_on_the_results": {"notes": ["By their coarse meshes of k-points, the list's energies can be several meV off.", "Spins are opposed in all of the Ni1–Ni2 pairs at 2.89 Å.", "This is the lowest state found from 38 collinear starts. The list's distances and energies, per Ni, are from rougher runs with fewer k-points, on the structure relaxed from parallel spins. With the full k-points, and relaxed only where that promised a gain, this state lies 14.2 meV per Ni below parallel spins. Relaxing this order promised next to no gain, so its structure is the one to which the parallel start relaxed. The list leaves out further states, from −10.3 up."]}}